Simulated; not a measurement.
{"formula": "Y4Cu2AgAl", "space_group": "R-3m", "property": "optical response and colour of a metal", "method": {"name": "r²SCAN", "program": "dft", "known_error": "In our tests on 21 metals, its reflectance near 633 nm missed the measured one by 4 percentage points in the median, but by 19 to 28 in copper, TiN and AuAl₂, and in an earlier test by 38 in VN."}, "notes": ["The spectrum is that of independent particles, without local fields or spin–orbit coupling. The free electrons' damping isn't calculated, but taken as 0.1 eV. The transitions between bands are smeared by 0.1 eV, and their lifetimes, which would smooth peaks and dips, are left out.", "A reflectance is a flat surface's at normal incidence, and the colour is that of its mirror reflection in daylight. They and ε are means over polarisations. The film is free-standing and has that mean ε, and the sunlight is AM1.5G. The sphere is far smaller than the wavelength, and a value for a range is a mean over photon energy. The dip is the lowest clear local minimum from 390 to 750 nm, and its place is only rough.", "r²SCAN puts the filled d bands of Cu too high, so any transitions from them begin too low, in a true metal by some tenths of an eV.", "The lowest plasmon is taken as the first energy at which ε₁ rises through zero with an ε₂ under 2, or under 5 if that zero is sharp. The strongest peak of energy loss can lie far higher. Over 8 eV ε₁ often grazes zero, so the plasmon can be many eV wide, and another zero could have counted. Its energy hasn't been tested against measurement."], "values": {"unscreened_plasma_energy_of_free_electrons_eV": 3.44, "least_unscreened_plasma_energy_over_polarisations_eV": 3.3, "polarisation_of_plasmon_and_onset": "none, as they are those of the mean ε", "lowest_plasmon_eV": 12.11, "interband_onset_eV": null, "reflectance_percent": {"450 nm": 40, "550 nm": 45, "633 nm": 47, "650 nm": 48}, "permittivity_at_633_nm": {"ε1": -0.71, "ε2": 13}, "dip_in_reflectance": {"wavelength_nm": 430, "reflectance_percent": 39}, "interband_ε2": {"0.5 eV": 71, "0.75 eV": 36, "1 eV": 21, "1.25 eV": 16, "1.5 eV": 13, "2 eV": 12, "3 eV": 10, "5 eV": 6.0}, "plasmonic_quality_−ε1/ε2_at_633_nm": 0.06, "colour_CIELAB": {"L*": 73, "a*": 0, "b*": 5, "C*": 5}, "sunlight_absorbed_by_an_opaque_piece_percent": 45, "daylight_through_a_10_nm_film_percent": 36, "width_of_hyperbolic_range_eV": 0.0, "absorption_of_a_small_sphere_in_water_um2_per_um3": {"400 to 700 nm": 21, "700 to 1350 nm": 8.8}, "mean_interband_ε2_from_800_to_2500_nm": 27}, "structure": {"cell": {"a": 5.012, "c": 24.726}, "sites": [["Y", "6c", 0, 0, 0.1239], ["Y", "6c", 0, 0, 0.3747], ["Cu", "6c", 0, 0, 0.2446], ["Ag", "3a", 0, 0, 0], ["Al", "3b", 0, 0, 0.5]], "relaxed_in": "r²SCAN", "starting_structure": "a calculated one from the Alexandria database"}, "ground_state": {"method": "r²SCAN", "program": "dft", "energy_above_hull_meV_per_atom": 42, "magnetic_order": "none"}, "notes_on_the_results": {"notes": ["The free electrons' plasma energy is 3.44 eV (3.5 across c and 3.3 along c). The mean ε₁ first rises through zero at 2.36 eV, but with an ε₂ of 11 that is too damped to count as a plasmon. The lowest zero that is sharp, or has little loss, is the plasmon at 12.11 eV.", "The mean ε₂ of the transitions between bands is already over 1 at 0.3 eV, the lowest energy that is looked at, so no onset is given. A clear window, in which it stays under 1 just above the plasmon, is looked for only where the plasmon lies under 5 eV.", "At 633 nm, depending on the polarisation, it reflects 48% across c and 45% along c, a contrast of 3 points.", "The absorption of a small sphere of it in water has no strong, clear peak between 0.5 and 5 eV, but rises to 88 μm² per μm³ by 5 eV. The sphere's plasmon needs ε₁ near −3.5 and a small ε₂.", "From 1.98 eV to 2.40 eV, ε₁ is negative for one polarisation and positive for another, and that is the widest of several such stretches. But to count as hyperbolic it has to be larger in size than ε₂ in both, and no such range is 0.05 eV wide. Within that stretch it comes nearest at 2.12 eV, where ε is −0.58 + 12i across c and 0.59 + 12i along c."]}, "run_times": {"this_property": ["r²SCAN single point with independent-particle optics (8 atoms, 392 k-points, 124 bands, k·p interpolation between the k-points): 66 s on 4 vCPUs (AMD EPYC)."]}}